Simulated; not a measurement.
{"formula": "Rb2LiCmCl6", "space_group": "Fm-3m", "property": "band gap", "method": {"name": "HSE06, without phonons or spin–orbit coupling, but for the values that name the coupling", "program": "dft", "known_error": "We have no test on such magnets, and in our tests on four magnetic dioxides of actinides HSE06 missed the measured gap by 0.3 eV on average."}, "notes": ["The least direct gap is taken within one spin.", "HSE06's band edges were sought on its k-mesh, at points where the ground state's bands lie at or near their edges, and where its own levels pointed to a narrower gap. So a place that symmetry doesn't fix is usually taken from those bands, and is only rough.", "That is with the moments along c, and is only an estimate, since a magnet's band edges may be other states in the two methods.", "Coordinates of k are in the reciprocal axes of the conventional cell.", "The remaining notes are on the crystal's structure and ground state.", "Nearly all the compounds of Cm from which the hull is built are copies of like elements' compounds, so a missing competing phase is likelier than usual.", "r²SCAN+rVV10 can choose the wrong magnetic order, or give one to a crystal that really has none."], "caution": "The crystal's structure or ground state is in some doubt; see the notes after the results.", "values": {"band_gap_eV": 6.15, "gap_type": "indirect, but nearly direct", "valence_top_at": "near k = (0.33, 0.33, 0)", "conduction_bottom_at": "Γ", "least_direct_gap_eV": 6.16, "least_direct_gap_at": "Γ", "band_gap_with_spin_orbit_eV": 5.66}, "structure": {"cell": {"a": 10.364}, "sites": [["Rb", "8c", 0.25, 0.25, 0.25], ["Li", "4a", 0, 0, 0], ["Cm", "4b", 0.5, 0.5, 0.5], ["Cl", "24e", 0.2423, 0, 0]], "relaxed_in": "r²SCAN+rVV10", "starting_structure": "a guess, made by putting other elements into another crystal's structure, with its cell estimated from like compounds, by learned potentials and a fit to DFT's volumes"}, "ground_state": {"method": "r²SCAN+rVV10", "program": "dft", "energy_above_hull_meV_per_atom": 33, "band_gap_eV": 4.04, "band_gap_with_spin_orbit_eV": 3.55, "magnetic_order": "ferromagnetic", "kind_of_order_is_decided_in_this_method": false}, "notes_on_the_results": {"notes": ["At their nearest, the two edges' k-points lie 0.29 Å⁻¹ apart.", "Both edges belong to the majority spin.", "The gap with spin–orbit coupling is HSE06's, less the 0.49 eV that the coupling takes from the gap in r²SCAN+rVV10 on this structure.", "The remaining notes are on the crystal's structure and ground state.", "The magnetic order is undecided, since the lowest states are too close to rank with confidence. The spins lie 7.3 Å or more apart and hardly couple, so they would be paramagnetic at all but the lowest temperatures."]}, "run_times": {"this_property": ["HSE06 single point with band energies (10 atoms, 3×3×3 k-mesh, bands at 4 k-points, spin-polarised): 76 s on 16 vCPUs (Intel Xeon)."]}}